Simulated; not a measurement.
{"formula": "Hg4GeS6", "space_group": "Cc", "property": "effective masses", "method": {"name": "r²SCAN+rVV10 without spin–orbit coupling or phonons, as the bare bands' conductivity masses, averaged over each edge's carriers at 300 K", "program": "The DFT code and BoltzTraP2 26.3.1"}, "notes": ["A carrier's mass is the harmonic mean over directions.", "The distance to the next band is the least at one k-point, among the states within 0.1 eV of the edge.", "The remaining notes are on the crystal's structure and ground state.", "Without spin–orbit coupling, a narrow gap in r²SCAN+rVV10 of a compound of Sb, Te, Hg or Tl can be too wide as well as too narrow."], "caution": "Some of these results are doubtful; see the notes after them.", "values": {"electron_mass_mₑ": 0.12, "electron_masses_by_direction_mₑ": {"at 3° from [10−1]": 0.1, "at 3° from [101]": 0.13, "along b": 0.14}, "electron_density_of_states_mass_mₑ": 0.11, "effective_density_of_conduction_states_at_300_K_per_cm3": 9.6e+17, "conduction_bottom_at": "Γ", "distance_to_the_next_conduction_band_eV": 1.47, "hole_mass_mₑ": 0.79, "hole_masses_by_direction_mₑ": {"at 5° from [10−1]": 0.4, "along b": 1.3, "at 6° from [101]": 1.9}, "hole_density_of_states_mass_mₑ": 1.1, "effective_density_of_valence_states_at_300_K_per_cm3": 2.7e+19, "valence_top_at": "Γ", "distance_to_the_next_valence_band_eV": 0.01}, "structure": {"cell": {"a": 12.372, "b": 7.196, "c": 12.381, "beta": 109.43}, "sites": [["Hg", "4a", 0, 0.0618, 0], ["Hg", "4a", 0.1316, 0.3007, 0.3439], ["Hg", "4a", 0.3121, 0.3803, 0.6938], ["Hg", "4a", 0.3328, 0.0965, 0.0068], ["Ge", "4a", 0.0603, 0.2358, 0.755], ["S", "4a", 0.1058, 0.484, 0.6721], ["S", "4a", 0.1358, 0.2797, 0.9417], ["S", "4a", 0.1385, 0.0083, 0.2049], ["S", "4a", 0.319, 0.2522, 0.5052], ["S", "4a", 0.3731, 0.2583, 0.2048], ["S", "4a", 0.4421, 0.2647, 0.8853]], "relaxed_in": "r²SCAN+rVV10", "starting_structure": "a calculated one from the Materials Project"}, "ground_state": {"method": "r²SCAN+rVV10", "program": "dft", "energy_above_hull_meV_per_atom": 18, "magnetic_order": "none"}, "notes_on_the_results": {"notes": ["The gap of these bands, 0.56 eV, is well under HSE06's with spin–orbit coupling, 1.12, so a light band's mass is probably too light."], "on_the_method": {"known_error": "These bands' gap is far from HSE06's, which our tests don't cover, and a light band's mass can then be off by a factor of two or more."}}, "run_times": {"this_property": ["r²SCAN+rVV10 single point with band energies, 6 runs (22 atoms, 63 k-points): from 23 s (bands at 32 k-points) to 2.1 min (bands at 320 k-points) on 16 vCPUs (AMD EPYC), summing to 7.7 min.", "BoltzTraP2, band interpolation and Boltzmann transport (22 atoms, 8 bands, 564 irreducible k-points): 13 s on 4 vCPUs (Intel Xeon).", "Together these used 2.1 vCPU-hours."]}}